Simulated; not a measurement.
{"formula": "CuRuF6", "space_group": "P-1", "property": "infrared spectrum", "method": {"name": "PBEsol+U (U = 7 eV on Cu and 3.5 eV on Ru), from the harmonic vibrations at Γ and the Born charges", "program": "dft", "known_error": "In our tests of r²SCAN on 200 measured infrared and Raman lines of 41 crystals, half of the frequencies were within 1.6% and nine in ten within 7%, soft ones worst, but no intensity was compared with a measurement; none of those tests was on a magnet or was in PBEsol+U."}, "notes": ["By symmetry, the optical modes are 9Ag, seen in Raman spectra alone; and 12Au, seen in infrared spectra alone.", "Only a few kinds of bond are examined in naming a mode's motion, so it may also stretch others.", "The lines are at their harmonic, transverse frequencies. Stability away from Γ wasn't calculated. Intensities are areas, averaged over directions and for a mole of the formula as it's written. A relative one has the largest as 100, and is null where symmetry forbids the line. Only the main shares of the kinetic energy are given.", "The remaining notes are on the crystal's structure and ground state.", "r²SCAN can choose the wrong magnetic order, or give one to a crystal that really has none."], "caution": "Some of these results are doubtful; see the notes after them.", "structure": {"cell": {"a": 4.903, "b": 4.966, "c": 5.288, "alpha": 115.78, "beta": 90.05, "gamma": 117.91}, "sites": [["Cu", "1a", 0, 0, 0], ["Ru", "1f", 0.5, 0, 0.5], ["F", "2i", 0.1113, 0.8703, 0.26], ["F", "2i", 0.26, 0.8642, 0.7605], ["F", "2i", 0.4121, 0.5429, 0.2666]], "relaxed_in": "r²SCAN", "starting_structure": "a calculated one from the Open Quantum Materials Database"}, "values": {"infrared_active_lines": 12, "strongest_line_cm-1": 536, "its_intensity_km_per_mol": 723, "total_intensity_km_per_mol": 2524, "highest_polar_longitudinal_frequency_cm-1": 695, "lines": [{"frequency_cm-1": 122, "symmetry": "Ag", "relative_intensity": null, "raman_active": true, "kinetic_energy": "F 100%"}, {"frequency_cm-1": 124, "symmetry": "Ag", "relative_intensity": null, "raman_active": true, "kinetic_energy": "F 100%"}, {"frequency_cm-1": 134, "symmetry": "Au", "relative_intensity": 17, "raman_active": false, "kinetic_energy": "Cu 74%, F 17%", "motion": "stretches Cu–F"}, {"frequency_cm-1": 175, "symmetry": "Au", "relative_intensity": 5, "raman_active": false, "kinetic_energy": "F 78%, Cu 19%"}, {"frequency_cm-1": 197, "symmetry": "Au", "relative_intensity": 3, "raman_active": false, "kinetic_energy": "F 90%"}, {"frequency_cm-1": 203, "symmetry": "Au", "relative_intensity": 7, "raman_active": false, "kinetic_energy": "F 52%, Cu 35%"}, {"frequency_cm-1": 211, "symmetry": "Ag", "relative_intensity": null, "raman_active": true, "kinetic_energy": "F 100%"}, {"frequency_cm-1": 229, "symmetry": "Au", "relative_intensity": 4, "raman_active": false, "kinetic_energy": "F 65%, Cu 22%"}, {"frequency_cm-1": 238, "symmetry": "Ag", "relative_intensity": null, "raman_active": true, "kinetic_energy": "F 100%"}, {"frequency_cm-1": 260, "symmetry": "Au", "relative_intensity": 3, "raman_active": false, "kinetic_energy": "F 64%, Ru 25%"}, {"frequency_cm-1": 268, "symmetry": "Au", "relative_intensity": 4, "raman_active": false, "kinetic_energy": "F 65%, Ru 27%"}, {"frequency_cm-1": 269, "symmetry": "Ag", "relative_intensity": null, "raman_active": true, "kinetic_energy": "F 100%"}, {"frequency_cm-1": 293, "symmetry": "Ag", "relative_intensity": null, "raman_active": true, "kinetic_energy": "F 100%"}, {"frequency_cm-1": 386, "symmetry": "Au", "relative_intensity": 7, "raman_active": false, "kinetic_energy": "F 58%, Cu 26%, Ru 15%", "motion": "stretches Cu–F"}, {"frequency_cm-1": 396, "symmetry": "Au", "relative_intensity": 6, "raman_active": false, "kinetic_energy": "F 60%, Cu 24%, Ru 16%", "motion": "stretches Cu–F"}, {"frequency_cm-1": 506, "symmetry": "Ag", "relative_intensity": null, "raman_active": true, "kinetic_energy": "F 100%", "motion": "stretches Ru–F"}, {"frequency_cm-1": 523, "symmetry": "Ag", "relative_intensity": null, "raman_active": true, "kinetic_energy": "F 100%", "motion": "stretches Ru–F and Cu–F"}, {"frequency_cm-1": 536, "symmetry": "Au", "relative_intensity": 100, "raman_active": false, "kinetic_energy": "F 78%, Ru 21%", "motion": "stretches Ru–F"}, {"frequency_cm-1": 542, "symmetry": "Au", "relative_intensity": 100, "raman_active": false, "kinetic_energy": "F 79%, Ru 19%", "motion": "stretches Ru–F"}, {"frequency_cm-1": 601, "symmetry": "Au", "relative_intensity": 94, "raman_active": false, "kinetic_energy": "F 70%, Ru 29%", "motion": "stretches Ru–F"}, {"frequency_cm-1": 627, "symmetry": "Ag", "relative_intensity": null, "raman_active": true, "kinetic_energy": "F 100%", "motion": "stretches Ru–F and Cu–F"}]}, "ground_state": {"method": "r²SCAN", "program": "dft", "energy_above_hull_meV_per_atom": 0, "magnetic_order": "ferromagnetic"}, "notes_on_the_results": {"notes": ["In r²SCAN the gap is under 0.3 eV, so the crystal was relaxed again in PBEsol+U, with a U of 7 eV on Cu and 3.5 eV on Ru. These results are for that crystal, and the structure that is given is the one from which it began. The new cell is 2.1% larger, and its gap on the k-mesh is 1.56 eV.", "The second strongest line, at 542 cm⁻¹, is 100% as strong as the strongest, so a small error could make them change places.", "The Born charges, as means over directions and each element's atoms, are 2.59 for Cu, 3.87 for Ru and −1.08 for F. A line's dipole needn't follow from the mean Born charges, since their principal values run from −2.30 to −0.40 for F.", "The remaining notes are on the crystal's structure and ground state.", "The crystal's relaxation began in space group R-3 with 8 atoms in the primitive cell, and didn't keep that symmetry.", "The gap depends on the magnetic order: on the k-points of the final runs in r²SCAN, an order with opposed spins at +3.1 meV per Cu or Ru atom has a gap about 0.4 eV wider than the given order's.", "Without a U, the gap in r²SCAN of a compound with moments on an open d shell can be several times too narrow.", "The ground state leaves out spin–orbit coupling, which is strong on Ru, and can change or remove the moments, and with them the order and any gap."]}, "run_times": {"this_property": ["PBEsol+U single point, 4 runs (16 atoms, spin-polarised): from 11 s (32 k-points, light settings) to 24 s (48 k-points) on 4 vCPUs (Intel Xeon), summing to 75 s.", "PBEsol+U single point, 2 runs (spin-polarised): 10 s (8 atoms, 392 k-points) and 17 s (16 atoms, 200 k-points) on 16 vCPUs.", "PBEsol+U search for the lowest filling of the orbitals, 2 runs (16 atoms, spin-polarised, light settings): 10 s (12 k-points) and 83 s (18 k-points) on 4 vCPUs (Intel Xeon).", "PBEsol+U relaxation (16 atoms, 48 k-points, spin-polarised, 8 steps): 30 s on 16 vCPUs (Intel Xeon).", "PBEsol+U single point with band energies, 3 runs (8 atoms, 392 k-points, spin-polarised): from 13 s (bands at 45 k-points) to 26 s (bands at 30 k-points) on 16 vCPUs, summing to 55 s.", "PBEsol+U DFPT Γ-point phonons, permittivity and Born charges with their ground state (8 atoms, 180 k-points, further k-points of its own for the field's response, spin-polarised): 69 s on 16 vCPUs (AMD EPYC).", "Together these used 59 vCPU-minutes."]}}